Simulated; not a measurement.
{"material": "amorphous Ta₀.₉Y₀.₁O₂.₄ on monolayer WS₂", "family": "amorphous insulators on monolayer channels", "design": {"channel": "WS2", "host": "Ta", "guest": "Y", "share": 0.1, "nitrogen": 0}, "what": "one cell of amorphous Ta₀.₉Y₀.₁O₂.₄", "formula": "Ta27Y3O72", "method": "Quenched from the melt with the learned potential PET-MAD, which also gave the vibrations, and relaxed with its cell in r²SCAN (our DFT code). The gap with vibrations is from one snapshot, so its difference from the gap at rest is noisy. A gap is at Γ. It passes over one filled level for every 20 anions, and up to as many empty ones that are spread over fewer than ten atoms. The optical permittivity is from r²SCAN in VASP.", "check_against_measurements": {"summary": "This method failed its check, against 20 barriers for holes by photoemission on MoS₂ and WS₂ of one or more layers. A change of insulator was 1.31 eV off (root mean square), where 0.5 was allowed and predicting no change gives 1.28. The values were 1.0 eV off, and the worst, one each of TiO₂ and ZnO, 2.5 eV. Three changes of channel on silica were 0.95 eV off, against 0.57. Six conduction edges by internal photoemission were from 0.4 eV too low to 1.4 eV too high. These figures are from before hydrogen was tethered to the anions in the melt. The channel's gap, which the barrier for electrons subtracts, is unchecked, as are the density, the permittivity and the bonds.", "properties": {}}, "caveats": ["By our own rule, a cell is partly crystallised if its cations' strongest Bragg peak is over half a perfect crystal's. Glassy ones have 0.15 to 0.4 of it, and some lie between.", "The hybrid's gaps of these glasses can miss those of real films by about 2 eV either way. Silica's is 9.9 eV against a measured 8.9 (Afanas'ev and Stesmans, 2000)."], "quench_ps": 14.1, "partly_crystallised": false, "density_g_cm3": 6.776, "optical_permittivity_zz": 3.999, "gap_ev": {"r2scan": 3.845, "hse06": 4.885, "dielectric_dependent_pbe0": 5.651, "dielectric_dependent_pbe0_with_vibrations": 5.283}, "cations": {"Ta": {"anions_around": 5.63, "median_bond_angstrom": 1.939}, "Y": {"anions_around": 6.333, "median_bond_angstrom": 2.308}}, "largest_force_left_ev_angstrom": 0.061, "structure_from_learned_potential": {"lattice_angstrom": [[11.575, 0.0, 0.0], [0.0, 11.575, 0.0], [0.0, 0.0, 11.575]], "sites_fractional": [["O", 0.6413, 0.0469, 0.2287], ["Ta", 0.0786, 0.3717, 0.51], ["Ta", 0.5378, 0.185, 0.2791], ["Ta", 0.0622, 0.3986, 0.1916], ["O", 0.0201, 0.5596, 0.5036], ["O", 0.9411, 0.5227, 0.1955], ["O", 0.1426, 0.4147, 0.6541], ["Ta", 0.1689, 0.0562, 0.4939], ["Ta", 0.8124, 0.661, 0.8286], ["O", 0.4983, 0.5417, 0.4421], ["O", 0.9438, 0.7566, 0.7616], ["O", 0.4098, 0.051, 0.202], ["Ta", 0.0054, 0.6653, 0.6456], ["Ta", 0.6352, 0.8977, 0.7045], ["O", 0.3382, 0.0181, 0.5687], ["O", 0.2834, 0.237, 0.0516], ["O", 0.7811, 0.5856, 0.4079], ["O", 0.362, 0.4616, 0.6019], ["Ta", 0.8669, 0.9501, 0.9303], ["O", 0.8813, 0.5717, 0.9371], ["Ta", 0.2646, 0.6378, 0.1461], ["Ta", 0.4973, 0.6118, 0.9116], ["O", 0.4046, 0.5806, 0.7885], ["O", 0.4965, 0.9837, 0.7511], ["O", 0.281, 0.06, 0.8821], ["O", 0.2387, 0.2161, 0.7511], ["O", 0.4775, 0.2237, 0.6199], ["O", 0.5414, 0.4655, 0.982], ["O", 0.3056, 0.8555, 0.7308], ["Ta", 0.7908, 0.3848, 0.6641], ["O", 0.1326, 0.2575, 0.2364], ["O", 0.2412, 0.0756, 0.3471], ["Ta", 0.0025, 0.8674, 0.3873], ["O", 0.0121, 0.9803, 0.8536], ["O", 0.462, 0.2689, 0.8759], ["O", 0.7534, 0.9515, 0.8079], ["O", 0.7121, 0.2735, 0.5915], ["Ta", 0.2644, 0.1647, 0.2039], ["O", 0.885, 0.32, 0.794], ["O", 0.3205, 0.6202, 0.2977], ["O", 0.2943, 0.6773, 0.5414], ["O", 0.9776, 0.7803, 0.5309], ["Ta", 0.1406, 0.886, 0.0996], ["O", 0.9268, 0.3598, 0.567], ["O", 0.9787, 0.7082, 0.3108], ["O", 0.9996, 0.4007, 0.3523], ["Ta", 0.336, 0.5519, 0.4491], ["O", 0.1866, 0.0387, 0.1143], ["O", 0.4004, 0.8557, 0.4067], ["Ta", 0.6091, 0.0629, 0.0488], ["O", 0.77, 0.3285, 0.0056], ["O", 0.2616, 0.4186, 0.8637], ["Y", 0.6393, 0.6688, 0.5153], ["O", 0.5093, 0.0906, 0.4198], ["O", 0.5682, 0.2186, 0.1132], ["O", 0.8229, 0.7838, 0.9409], ["O", 0.9834, 0.8838, 0.0545], ["O", 0.0029, 0.3492, 0.0535], ["O", 0.7674, 0.7482, 0.1795], ["Ta", 0.4115, 0.897, 0.2542], ["O", 0.7125, 0.7543, 0.6766], ["O", 0.1065, 0.8801, 0.2622], ["O", 0.8636, 0.9133, 0.3206], ["O", 0.6512, 0.004, 0.589], ["O", 0.6809, 0.4964, 0.6027], ["Ta", 0.9113, 0.2672, 0.9414], ["Ta", 0.9273, 0.5656, 0.3627], ["Ta", 0.7117, 0.8736, 0.2571], ["O", 0.1904, 0.4885, 0.1548], ["O", 0.2986, 0.8107, 0.1747], ["O", 0.3801, 0.6195, 0.0407], ["Ta", 0.6182, 0.323, 0.9374], ["O", 0.3867, 0.255, 0.2717], ["O", 0.5455, 0.8406, 0.1969], ["Ta", 0.134, 0.0862, 0.8064], ["O", 0.671, 0.3747, 0.7993], ["Ta", 0.3357, 0.8378, 0.5695], ["O", 0.4747, 0.7795, 0.8984], ["O", 0.5015, 0.8108, 0.6032], ["Ta", 0.3746, 0.9101, 0.8772], ["O", 0.6066, 0.2999, 0.3588], ["O", 0.1845, 0.8821, 0.4966], ["Ta", 0.3068, 0.2601, 0.8907], ["O", 0.6647, 0.8125, 0.3933], ["O", 0.2471, 0.8576, 0.9662], ["O", 0.1519, 0.6302, 0.7157], ["O", 0.8815, 0.5626, 0.6958], ["O", 0.4801, 0.9879, 0.9881], ["O", 0.651, 0.6293, 0.8593], ["Y", 0.9181, 0.6894, 0.0888], ["O", 0.0208, 0.0234, 0.4386], ["O", 0.874, 0.1134, 0.9703], ["O", 0.6484, 0.1508, 0.922], ["Ta", 0.2612, 0.5038, 0.7243], ["Y", 0.5586, 0.3709, 0.5298], ["Ta", 0.4933, 0.0764, 0.5798], ["O", 0.1113, 0.0534, 0.6526], ["O", 0.0678, 0.2059, 0.8919], ["O", 0.1364, 0.224, 0.4984], ["O", 0.7381, 0.9605, 0.0519], ["O", 0.1221, 0.7031, 0.096], ["O", 0.2162, 0.4454, 0.4253]]}, "structure_after_r2scan": {"lattice_angstrom": [[11.189, 0.272, 0.063], [0.272, 11.801, 0.121], [0.063, 0.121, 11.709]], "sites_fractional": [["O", 0.6542, 0.0533, 0.232], ["Ta", 0.0905, 0.3735, 0.5056], ["Ta", 0.5413, 0.1877, 0.2784], ["Ta", 0.0669, 0.4091, 0.1865], ["O", 0.0286, 0.5582, 0.5046], ["O", 0.9443, 0.5354, 0.1971], ["O", 0.1559, 0.4097, 0.6462], ["Ta", 0.1651, 0.061, 0.4824], ["Ta", 0.8209, 0.662, 0.8385], ["O", 0.5066, 0.5433, 0.4412], ["O", 0.9486, 0.7535, 0.7625], ["O", 0.427, 0.0643, 0.1782], ["Ta", 0.0042, 0.6619, 0.6458], ["Ta", 0.6361, 0.8958, 0.707], ["O", 0.3323, 0.0128, 0.5611], ["O", 0.2833, 0.2298, 0.0452], ["O", 0.7839, 0.5901, 0.415], ["O", 0.3762, 0.4649, 0.6051], ["Ta", 0.8601, 0.9566, 0.9304], ["O", 0.9029, 0.582, 0.9481], ["Ta", 0.2698, 0.6462, 0.1536], ["Ta", 0.4997, 0.602, 0.917], ["O", 0.4039, 0.5679, 0.7984], ["O", 0.4893, 0.9794, 0.7444], ["O", 0.2771, 0.0536, 0.873], ["O", 0.237, 0.2094, 0.7365], ["O", 0.4777, 0.2133, 0.6], ["O", 0.5303, 0.4525, 0.9825], ["O", 0.2894, 0.8618, 0.7283], ["Ta", 0.7946, 0.3813, 0.6696], ["O", 0.1329, 0.2625, 0.2332], ["O", 0.2627, 0.0494, 0.3313], ["Ta", 0.0062, 0.8697, 0.3946], ["O", 0.0082, 0.9834, 0.8425], ["O", 0.4497, 0.2676, 0.8655], ["O", 0.751, 0.9561, 0.8027], ["O", 0.7229, 0.2717, 0.5972], ["Ta", 0.267, 0.1676, 0.1933], ["O", 0.8966, 0.3278, 0.8017], ["O", 0.3123, 0.6279, 0.3062], ["O", 0.2899, 0.6795, 0.5446], ["O", 0.9717, 0.7773, 0.5332], ["Ta", 0.1411, 0.8917, 0.0988], ["O", 0.936, 0.3618, 0.569], ["O", 0.9878, 0.7143, 0.3198], ["O", 0.0122, 0.4121, 0.3502], ["Ta", 0.3407, 0.5562, 0.4538], ["O", 0.1904, 0.0377, 0.1153], ["O", 0.3922, 0.852, 0.4089], ["Ta", 0.5878, 0.0574, 0.0611], ["O", 0.7656, 0.3212, 0.0036], ["O", 0.2432, 0.4086, 0.8613], ["Y", 0.6383, 0.6663, 0.5264], ["O", 0.5029, 0.075, 0.4055], ["O", 0.5671, 0.2236, 0.1164], ["O", 0.8191, 0.7893, 0.9394], ["O", 0.9793, 0.892, 0.0487], ["O", 0.0047, 0.3528, 0.0541], ["O", 0.7664, 0.7635, 0.1912], ["Ta", 0.3863, 0.9205, 0.268], ["O", 0.7092, 0.7486, 0.6899], ["O", 0.0953, 0.8848, 0.2572], ["O", 0.8546, 0.9164, 0.3437], ["O", 0.6516, 0.9922, 0.5825], ["O", 0.6806, 0.4919, 0.6091], ["Ta", 0.9172, 0.2676, 0.9462], ["Ta", 0.9348, 0.574, 0.3649], ["Ta", 0.7025, 0.8791, 0.2767], ["O", 0.1979, 0.4968, 0.1531], ["O", 0.3, 0.818, 0.1801], ["O", 0.3951, 0.6312, 0.0514], ["Ta", 0.6094, 0.3105, 0.9369], ["O", 0.3793, 0.2515, 0.2763], ["O", 0.5359, 0.8711, 0.2148], ["Ta", 0.1315, 0.0805, 0.7919], ["O", 0.6674, 0.3597, 0.7996], ["Ta", 0.3289, 0.8351, 0.5729], ["O", 0.4785, 0.769, 0.8788], ["O", 0.4958, 0.8076, 0.6051], ["Ta", 0.3757, 0.9022, 0.8732], ["O", 0.6054, 0.294, 0.365], ["O", 0.1717, 0.8853, 0.4913], ["Ta", 0.2906, 0.2507, 0.8794], ["O", 0.6561, 0.809, 0.4074], ["O", 0.2467, 0.8552, 0.9667], ["O", 0.1539, 0.6221, 0.719], ["O", 0.8831, 0.5636, 0.7029], ["O", 0.4765, 0.9719, 0.9806], ["O", 0.6617, 0.6122, 0.8737], ["Y", 0.9178, 0.703, 0.0923], ["O", 0.0197, 0.034, 0.4198], ["O", 0.8748, 0.1163, 0.965], ["O", 0.6295, 0.1429, 0.932], ["Ta", 0.2651, 0.4969, 0.7272], ["Y", 0.561, 0.3677, 0.5324], ["Ta", 0.4907, 0.0677, 0.5652], ["O", 0.1028, 0.0613, 0.6361], ["O", 0.0804, 0.1982, 0.8923], ["O", 0.1514, 0.2252, 0.4794], ["O", 0.7298, 0.9653, 0.0461], ["O", 0.1232, 0.7119, 0.1015], ["O", 0.2342, 0.4431, 0.4272]]}, "run_times": ["r²SCAN and HSE06 on the channel in our DFT code, 2 runs (3 to 12 atoms): 22 to 28 s each on 16 vCPUs (AMD EPYC, Intel Xeon).", "melt, quench and vibrations of the glass with PET-MAD, 6 runs (102 atoms): 2,096 to 2,597 s each on 4 vCPUs (AMD EPYC).", "r²SCAN relaxation of the glass in our DFT code, 6 runs (102 atoms): 348 to 755 s each on 16 vCPUs (AMD EPYC).", "levels of the glass in our DFT code, once with HSE06 and twice with dielectric-dependent PBE0, 6 runs (102 atoms): 241 to 563 s each on 16 vCPUs (AMD EPYC).", "melt and quench of the film with PET-MAD, 16 runs (121 atoms): 1,140 to 2,093 s each on 4 vCPUs (AMD EPYC, Intel Xeon).", "relaxation of the sheet on the film with PET-MAD and D3, 16 runs (157 atoms): 261 to 845 s each on 4 vCPUs (AMD EPYC, Intel Xeon).", "r²SCAN+rVV10 relaxation of the stack in our DFT code, 16 runs (157 atoms): 61 to 223 s each on 16 vCPUs (AMD EPYC, Intel Xeon)."]}